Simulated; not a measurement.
{"formula": "Sc6RhAs2", "space_group": "P-62m", "property": "magnetic ground state among collinear orders", "method": {"name": "r²SCAN", "program": "dft", "known_error": "On metals with no moment on V to Ni or in an f shell in our tests, it told rightly whether a magnet has a net moment or is an antiferromagnet in 4 of 7, gave moments to 7 of 18 that have no magnetic order, and made weak magnets' moments several times too large. Its competing phases and elements may have used any of our builds. Put on one zero, their energies agreed within 0.13 meV per atom in nine of ten, but about one magnetic run in fifty ended in another state."}, "notes": ["The moments are spins alone, and a site's is that within a sphere whose radius is about 0.4 of its atom's shortest bond.", "A label such as Sc1 counts that element's sites, in the structure's order.", "The polarisation is averaged over about 0.1 eV.", "r²SCAN can give a metal moments that are too large, or that the real one lacks, and can choose the wrong order."], "caution": "Some of these results are doubtful; see the notes after them.", "structure": {"cell": {"a": 7.389, "c": 3.842}, "sites": [["Sc", "3f", 0.4084, 0, 0], ["Sc", "3g", 0.7504, 0, 0.5], ["Rh", "1a", 0, 0, 0], ["As", "2d", "1/3", "2/3", 0.5]], "relaxed_in": "r²SCAN", "starting_structure": "a calculated one from the Alexandria database"}, "values": {"magnetic_order": "ferromagnetic", "kind_of_order_is_decided_in_this_method": true, "net_moment_μB_per_formula_unit": 3.79, "magnetisation_T": 0.24, "site_moments_μB": {"Sc1": 0.43, "Sc2": 0.26, "Rh": 0.15}, "spin_polarisation_at_fermi_level_percent": 38, "list_of_orders": [{"order": "parallel spins", "energy_meV_per_magnetic_atom": 0}, {"order": "spins opposed in 2/3 of the Sc2–Sc2 pairs at 4.89 Å (0.2 μB on only 2/3 of the Sc)", "energy_meV_per_magnetic_atom": 22}, {"order": "no moments", "energy_meV_per_magnetic_atom": 40}]}, "ground_state": {"method": "r²SCAN", "program": "dft", "energy_above_hull_meV_per_atom": 21}, "notes_on_the_results": {"notes": ["By their coarse meshes of k-points, the list's energies can be several meV off.", "This is the lowest state found from 11 collinear starts. The list's distances and energies, per Sc, are from rougher runs with fewer k-points, on the structure relaxed from parallel spins. With the two compared states relaxed and with the full k-points, the best other state lies 20 meV per Sc higher."]}}